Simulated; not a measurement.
{"formula": "Fe7Sn8", "space_group": "P2/m", "property": "plasma frequency and Fermi velocity", "method": {"name": "r²SCAN", "program": "The DFT code and BoltzTraP2 26.3.1", "known_error": "In our tests on 28 metals, its plasma frequencies missed the measured ones by 13% in the median and were mostly too high, most of all in the magnets Fe and FeSn, at 1.7 and 2.6 times the measured."}, "notes": ["BoltzTraP2 interpolated the bands from 4388 irreducible k-points. The sums over the Fermi surface are at 300 K, without spin–orbit coupling. The plasma frequency is Drude's, unscreened. All electrons are taken to have one mean free path λ, which isn't calculated. Correlations that make electrons heavier are left out.", "These are the figures of the magnetic order that is given, and can change much with that order.", "The remaining notes are on the crystal's structure and ground state.", "r²SCAN puts the magnetic metals Cr, Fe and Co too low in energy beside many of their compounds, so one that has been made can seem unstable, most of all where that element is among its competing phases. r²SCAN puts grey tin, the reference for Sn, about 0.1 eV per atom too far below white tin, the metal (against the real difference in Mehl et al., arXiv:2010.07168). So a metal's formation energy can be about 0.1 eV too high for each Sn atom, as our fit to measured intermetallics also finds, with a wide scatter. That changes its energy above the hull only where elemental Sn is a competing phase.", "r²SCAN can give a metal moments that are too large, or that the real one lacks, and can choose the wrong order."], "structure": {"cell": {"a": 5.315, "b": 4.329, "c": 12.117, "beta": 97.47}, "sites": [["Fe", "1a", 0, 0, 0], ["Fe", "1d", 0.5, 0, 0], ["Fe", "1f", 0, 0.5, 0.5], ["Fe", "2m", 0.3074, 0, 0.2063], ["Fe", "2n", 0.1317, 0.5, 0.2935], ["Sn", "2m", 0.187, 0, 0.8085], ["Sn", "2m", 0.2417, 0, 0.4345], ["Sn", "2n", 0.2699, 0.5, 0.0724], ["Sn", "2n", 0.3722, 0.5, 0.6668]], "relaxed_in": "r²SCAN", "starting_structure": "a guess, made by putting other elements into another crystal's structure, and relaxing or resizing it with learned potentials"}, "values": {"plasma_frequency_eV": 4.1, "rms_fermi_velocity_1e5_m_per_s": 5.4, "resistivity_times_mean_free_path_1e-16_ohm_m2": 18.7, "lowest_plasma_frequency_eV": 3.19, "highest_plasma_frequency_eV": 4.84, "resistivity_times_mean_free_path_along_best_axis_1e-16_ohm_m2": 13.5, "resistivity_times_mean_free_path_along_worst_axis_1e-16_ohm_m2": 36.2, "spin_polarisation_of_current_percent": 65}, "ground_state": {"method": "r²SCAN", "program": "dft", "energy_above_hull_meV_per_atom": 129, "magnetic_order": "ferromagnetic"}, "notes_on_the_results": {"notes": ["The plasma frequency is 4.84 eV along b, 4.10 at 8° from a and 3.19 at 8° from the normal to the ab plane, with a root mean square of 4.10.", "The resistivity times λ is 13.5 × 10⁻¹⁶ Ω m² along b, 17.0 at 4° from a and 36.2 at 4° from the normal to the ab plane, with a harmonic mean of 18.7.", "The mean plasma frequency is 3.72 eV for the majority spin and 1.71 eV for the minority spin, which add in squares. In these sums the two spins have 0.15 and 0.26 states per eV and atom, with root-mean-square velocities of 8.16 and 2.83 × 10⁵ m/s. With one relaxation time, the current's spin polarisation is 65%, in favour of the majority spin."]}, "run_times": {"this_property": ["r²SCAN single point with band energies, 23 runs (15 atoms, 336 k-points, spin-polarised): from 61 s (bands at 86 k-points) to 1.7 min (bands at 320 k-points) on 16 vCPUs (AMD EPYC), summing to 34 min.", "BoltzTraP2, band interpolation and Boltzmann transport, 4 runs (15 atoms): from 12 s (19 bands, 86 irreducible k-points) to 22 s (20 bands, 1,552 irreducible k-points) on 4 vCPUs (AMD EPYC), summing to 59 s.", "BoltzTraP2, band interpolation and Boltzmann transport (15 atoms, 20 bands, 4,388 irreducible k-points): 58 s on 32 vCPUs (Intel Xeon).", "Together these used 9.6 vCPU-hours."]}}